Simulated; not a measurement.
{"material": "ZnO with Mg on 33.3% of the cation sites, stress-free", "series": ["ZnO with n Mg on cation sites, in a cell of 48 formula units, stress-free: the number n changes", "Wurtzites with 16 Mg on cation sites, in a cell of 48 formula units, stress-free: the host changes", "ZnO with 16 X on cation sites, in a cell of 48 formula units, stress-free: the element X changes"], "method": "Plane-wave PAW DFT in our DFT code, with static nuclei, in a neutral periodic cell of 48 formula units, Zn32Mg16O48. Structures were searched with the learned potential PET-MAD, which also proposed the steps, and relaxed on r²SCAN+rVV10's forces at the k-point (¼, ¼, ¼). Values in r²SCAN, PBEsol and LDA are each relaxed again in that functional, on its own lattice, and HSE06's are single points on the r²SCAN+rVV10 structures. Energies, gaps and charges are taken on four k-points that include Γ, after a search for lower electronic states, which also tries spin in the main method, and in the others if the gap is narrow. A gap is between the last filled and the first empty level there, a defect's included. The smooth cutoff is centred at 570 eV, or 510 eV in HSE06. The cell's size and c/a are free, and it keeps its hexagonal shape. The cations are in one fixed quasi-random arrangement. Coordinations are Hoppe's effective ones, with their weighted bond lengths. The dopants' and vacancies' sites aren't searched again in the reversed state, so it can differ in energy. Uniform reversal is a climbing elastic band on which the columns of atoms along c are held in step. The atoms are otherwise free. A barrier is its top over the starting state. That top wasn't tested for a second unstable direction, so a lower way may lie beside it. The polarisation is half the charge that a reversal moves along c, by Berry phases. Those phases, and the images' and the reversed state's energies, are at (¼, ¼, ¼). The steepest slope is the field along c at which the band's own path would run downhill throughout. Nothing is relaxed in a field, so it only estimates the intrinsic coercive field. Real films switch by nuclei and moving walls, at lower fields. The free path holds no atoms, and its barrier depends on the cell's size. It was searched with PET-MAD, on which its way between the saddles rests. The other methods have only the saddle that is highest in the main one.", "known_errors": ["The checks against measurements give mean differences, for r²SCAN+rVV10 unless another method is named. Our marks were set beforehand. A value's is in brackets, and changes between compositions or stresses have to be within 50% of their size, with 80% going the right way.", "The polarisation, against the remanent one of AlScN, AlBN, AlYN, AlGdN, GaScN and ZnMgO films: 7% off on 15 values (mark 10%); the changes are 37% off; 6 of 6 go the right way. This met our marks.", "The steepest slope of a uniform reversal's energy against its polarisation, in stress-free cells, against alloy films' coercive fields: 4.0 times as large on 9 values (mark 50%). This missed our marks. In clamped AlScN it's 6 times. Films switch by nuclei and moving walls.", "That slope's relative changes, against those of coercive fields: the changes are 39% off; 12 of 14 go the right way. This met our marks.", "Barriers have no measured values. Other dopants weren't checked, nor the effects of vacancies.", "VASP's r²SCAN+rVV10 differs by 1% on 6 barriers (of 228 meV per formula unit on average).", "In undoped crystals, on 24 barriers (of 409 meV per formula unit on average), the differences from the RPA are 3% for r²SCAN+rVV10, 4% for r²SCAN, 8% for PBEsol, 4% for LDA and 2% for HSE06.", "The free path is searched twice, the second time harder, and the lower sound one is kept. ", "Our DFT code warns that the Berry phases' mesh is coarse, but 2×2×4 k-points changed 7 polarisations by 0.2% at most.", "Another quasi-random arrangement of the dopants changed 12 uniform barriers by 4% on average, and 19 meV per formula unit at most."], "starting_state": {"r²SCAN+rVV10": {"a_A": 3.239, "c_A": 5.157, "c_over_a": 1.592, "mean_u": 0.3832, "least_and_most_buckling_of_a_column_A": [0.6, 0.61], "volume_per_cation_site_A3": 23.43, "by_element": {"Zn": {"coordination": 4.0, "bond_A": 1.971, "bader_charge_e": 1.28}, "Mg": {"coordination": 4.0, "bond_A": 1.96, "bader_charge_e": 1.73}, "O": {"coordination": 4.0, "bond_A": 1.967, "bader_charge_e": -1.43}}}, "gap_eV": {"r²SCAN+rVV10": 2.03, "HSE06": 3.34}}, "uniform_reversal": {"by the layered hexagonal structure": {"motion": "Each buckled layer flattens, and buckles the other way.", "barrier_meV_per_formula_unit": {"r²SCAN+rVV10": 51.2, "r²SCAN": 59.8, "PBEsol": 59.3, "LDA": 56.4, "HSE06": 70.0}, "polarisation_uC_per_cm2": {"r²SCAN+rVV10": 82.5, "r²SCAN": 82.2, "PBEsol": 82.6, "LDA": 84.9}, "steepest_slope_as_a_field_there_and_back_MV_per_cm": {"r²SCAN+rVV10": [12.1, 12.1], "r²SCAN": [13.2, 13.2], "PBEsol": [12.6, 12.5], "LDA": [13.1, 12.8]}, "reversed_state's_energy_meV_per_formula_unit": {"r²SCAN+rVV10": -0.1, "r²SCAN": -0.1, "PBEsol": -0.1, "LDA": -0.1}, "r²SCAN+rVV10": {"anions'_mean_travel_against_the_cations_A": 1.206, "effective_charge_of_an_anion_over_that_travel_e": -2.0, "images": {"charge_switched_uC_per_cm2": [0.0, 6.5, 14.3, 24.1, 36.9, 50.5, 82.2, 114.5, 128.0, 140.9, 150.7, 158.5, 165.0], "energy_meV_per_formula_unit": [0.0, 5.8, 19.1, 34.9, 47.4, 51.3, 42.4, 51.2, 47.3, 34.8, 19.0, 5.6, -0.1], "largest_force_left_eV_per_A": 0.04}}, "top": {"r²SCAN+rVV10": {"a_A": 3.392, "c_A": 4.525, "c_over_a": 1.334, "mean_u": 0.459, "least_and_most_buckling_of_a_column_A": [0.18, 0.19], "volume_per_cation_site_A3": 22.54, "by_element": {"Zn": {"coordination": 4.1, "bond_A": 1.996, "bader_charge_e": 1.29}, "Mg": {"coordination": 4.4, "bond_A": 2.006, "bader_charge_e": 1.74}, "O": {"coordination": 4.2, "bond_A": 2.0, "bader_charge_e": -1.44}}}, "gap_eV": {"r²SCAN+rVV10": 2.11, "HSE06": 3.37}}}}, "lowest_free_path_found": {"search": "PET-MAD relaxed 10 paths, towards 1 reversed state. The one that was kept, by its r²SCAN+rVV10 top, began as the route by the layered hexagonal structure, taken as a moving front. It has 2 high summits in PET-MAD, of which r²SCAN+rVV10 refined 2.", "barrier_meV_per_formula_unit": {"r²SCAN+rVV10": 51.1, "r²SCAN": 59.8, "PBEsol": 59.3, "LDA": 56.3, "HSE06": 70.0}, "note": "Its columns are in step at its top, as at a saddle of uniform reversal, though a single atom can lead the motion there.", "r²SCAN+rVV10": {"barrier_eV_per_cell": 2.45, "columns_at_the_top": {"under a fifth of the way": 0, "on their way": 24, "over four fifths of the way": 0}}, "top": {"r²SCAN+rVV10": {"a_A": 3.392, "c_A": 4.523, "c_over_a": 1.333, "mean_u": 0.4592, "least_and_most_buckling_of_a_column_A": [0.17, 0.19], "volume_per_cation_site_A3": 22.54, "by_element": {"Zn": {"coordination": 4.1, "bond_A": 1.996, "bader_charge_e": 1.29}, "Mg": {"coordination": 4.4, "bond_A": 2.008, "bader_charge_e": 1.74}, "O": {"coordination": 4.2, "bond_A": 2.0, "bader_charge_e": -1.44}}}, "gap_eV": {"r²SCAN+rVV10": 2.11, "HSE06": 3.37}}}, "changes": {"from": "ZnO, stress-free", "the barrier to uniform reversal by the layered hexagonal structure, in meV per formula unit": {"r²SCAN+rVV10": -56.4, "r²SCAN": -59.0, "PBEsol": -62.4, "LDA": -68.0, "HSE06": -61.2, "methods_agree_on_the_sign": "yes"}, "the barrier on the lowest free path found, in meV per formula unit": {"r²SCAN+rVV10": -15.8, "r²SCAN": -2.1, "PBEsol": -0.5, "LDA": -10.9, "HSE06": 14.3, "methods_agree_on_the_sign": "no", "note": "The two paths differ in kind, as only one has its rows in step at its top."}, "the polarisation that reverses by the layered hexagonal structure, in μC/cm²": {"r²SCAN+rVV10": -2.9, "r²SCAN": -2.7, "PBEsol": -3.0, "LDA": -3.4, "methods_agree_on_the_sign": "yes"}}, "r²SCAN+rVV10_structure_at_the_top_by_the_layered_hexagonal_structure": {"cell_A": [[10.175, 0.0, 0.0], [0.0, 11.749, 0.0], [0.0, 0.0, 9.05]], "fractional_positions": {"Zn": "0.9999 0.0006 0.9815; 0.1701 0.2466 0.9816; 0.0002 0.1663 0.2327; 0.0006 0.9999 0.4799; 0.1644 0.2542 0.4806; 0.9997 0.1690 0.7290; 0.1724 0.4166 0.7402; 0.9969 0.6642 0.2331; 0.1646 0.9164 0.2302; 0.9998 0.4970 0.4884; 0.0012 0.6668 0.7301; 0.1665 0.9169 0.7329; 0.3347 0.1691 0.2382; 0.5027 0.4140 0.2405; 0.5031 0.2483 0.4891; 0.3389 0.5003 0.9899; 0.4977 0.7516 0.9819; 0.5032 0.9168 0.2314; 0.5016 0.7494 0.4803; 0.4975 0.9148 0.7311; 0.8326 0.2475 0.9848; 0.6652 0.1650 0.2273; 0.6672 0.9989 0.4871; 0.8323 0.2512 0.4763; 0.6682 0.1680 0.7338; 0.8310 0.4157 0.7383; 0.6620 0.4983 0.9837; 0.8325 0.9152 0.2312; 0.6713 0.5023 0.4785; 0.8312 0.7483 0.4862; 0.6652 0.6660 0.7395; 0.8360 0.9180 0.7312", "Mg": "0.1649 0.4168 0.2223; 0.0005 0.5014 0.9745; 0.1640 0.7503 0.9830; 0.1641 0.7509 0.4795; 0.3325 0.0012 0.9848; 0.4983 0.2514 0.9719; 0.3327 0.9986 0.4769; 0.3317 0.1658 0.7241; 0.4999 0.4191 0.7206; 0.3346 0.6684 0.2333; 0.3310 0.4998 0.4730; 0.3328 0.6651 0.7292; 0.6675 0.9995 0.9742; 0.8337 0.4174 0.2237; 0.8366 0.7511 0.9760; 0.6667 0.6678 0.2225", "O": "0.9984 0.0002 0.2116; 0.1678 0.2480 0.2116; 0.9998 0.1669 0.4623; 0.1635 0.4181 0.4481; 0.0014 0.0016 0.7092; 0.1661 0.2528 0.7099; 0.0003 0.1678 0.9588; 0.1710 0.4166 0.9734; 0.9994 0.5010 0.1986; 0.1656 0.7483 0.2125; 0.9977 0.6644 0.4664; 0.1659 0.9164 0.4580; 0.0011 0.4966 0.7233; 0.1677 0.7506 0.7086; 0.0012 0.6673 0.9561; 0.1674 0.9168 0.9641; 0.3341 0.0020 0.2151; 0.4987 0.2508 0.2005; 0.3341 0.1678 0.4714; 0.5020 0.4152 0.4731; 0.3324 0.9986 0.7053; 0.5005 0.2501 0.7194; 0.3336 0.1648 0.9497; 0.4984 0.4182 0.9470; 0.3368 0.5001 0.2234; 0.4988 0.7513 0.2104; 0.3322 0.6684 0.4607; 0.5016 0.9170 0.4618; 0.3313 0.5006 0.6983; 0.5006 0.7478 0.7112; 0.3310 0.6658 0.9604; 0.4978 0.9174 0.9599; 0.6677 0.9992 0.2010; 0.8331 0.2490 0.2140; 0.6658 0.1644 0.4582; 0.8351 0.4175 0.4509; 0.6662 0.0001 0.7193; 0.8325 0.2517 0.7062; 0.6663 0.1672 0.9619; 0.8314 0.4157 0.9699; 0.6642 0.4992 0.2126; 0.8348 0.7504 0.2021; 0.6674 0.6677 0.4493; 0.8326 0.9151 0.4633; 0.6696 0.5021 0.7086; 0.8312 0.7494 0.7190; 0.6664 0.6667 0.9716; 0.8350 0.9174 0.9581"}}, "run_times": ["one route's r²SCAN+rVV10 relaxations and elastic bands in our DFT code, with starts and steps from PET-MAD (96 atoms): 618 s on 4 vCPUs (AMD EPYC).", "a search for paths with PET-MAD, and its r²SCAN+rVV10 saddles in our DFT code (96 atoms): 1,567 s on 8 vCPUs (AMD EPYC).", "a search for paths with PET-MAD, and its r²SCAN+rVV10 saddles in our DFT code (96 atoms): 3,813 s on 16 vCPUs (AMD EPYC).", "r²SCAN+rVV10 single points in our DFT code, with a search for lower electronic states and Bader charges (96 atoms): 459 s on 8 vCPUs (AMD EPYC).", "the phases, bands and saddle relaxed again in r²SCAN, in our DFT code, with steps from PET-MAD (96 atoms): 568 s on 4 vCPUs (AMD EPYC).", "r²SCAN single points in our DFT code, with a search for lower electronic states (96 atoms): 85 s on 8 vCPUs (AMD EPYC).", "the phases, bands and saddle relaxed again in PBEsol, in our DFT code, with steps from PET-MAD (96 atoms): 380 s on 4 vCPUs (AMD EPYC).", "PBEsol single points in our DFT code, with a search for lower electronic states (96 atoms): 71 s on 8 vCPUs (AMD EPYC).", "the phases, bands and saddle relaxed again in LDA, in our DFT code, with steps from PET-MAD (96 atoms): 412 s on 4 vCPUs (AMD EPYC).", "LDA single points in our DFT code, with a search for lower electronic states (96 atoms): 70 s on 8 vCPUs (AMD EPYC).", "HSE06 single points in our DFT code, with a search for lower electronic states (96 atoms): 45 s on one H200.", "r²SCAN+rVV10 single points in our DFT code, with a search for lower electronic states and Berry phases (96 atoms): 136 s on 8 vCPUs (AMD EPYC).", "r²SCAN single points in our DFT code, with a search for lower electronic states and Berry phases (96 atoms): 120 s on 8 vCPUs (AMD EPYC).", "PBEsol single points in our DFT code, with a search for lower electronic states and Berry phases (96 atoms): 97 s on 8 vCPUs (AMD EPYC).", "LDA single points in our DFT code, with a search for lower electronic states and Berry phases (96 atoms): 95 s on 8 vCPUs (AMD EPYC)."]}